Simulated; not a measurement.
{"formula": "BaV2TeO8", "space_group": "C2/m", "property": "refractive index and optical absorption", "method": {"name": "r²SCAN by independent particles, moved to HSE06's gap, without excitons, local fields, phonons or spin–orbit coupling", "program": "dft", "known_error": "In our tests on 54 crystals with direct gaps over 1.2 eV, it missed the refractive index measured below the gap by 3% on average, while Abbe numbers were about a quarter too high, and absorption near the edge was often only half the measured."}, "notes": ["If p, d or f levels of Te form a band edge, spin–orbit coupling mixes them, which can shrink the spread between polarisations.", "The onsets share the error of HSE06's gap. In our tests on 25 oxides of early transition metals to which it gave 2 to 4 eV, HSE06 missed the measured gap, mostly an edge of absorption, by 0.4 eV on average, and was usually too wide.", "Coordinates of k are in the reciprocal axes of the conventional cell.", "The remaining notes are on the crystal's structure and ground state.", "The gap in r²SCAN is typically 20 to 30% too narrow, by our tests."], "caution": "Some of these results are doubtful; see the notes after them.", "values": {"refractive_index_at_long_wavelengths": 2.17, "electronic_permittivity": 4.7, "refractive_index_at_589_nm": 2.33, "refractive_index_at_589_nm_by_polarisation": {"at 25° from a": 2.26, "at 22° from c": 2.31, "along b": 2.42}, "birefringence_at_long_wavelengths": 0.086, "birefringence_at_589_nm": 0.165, "abbe_number": null, "onset_of_direct_absorption_at_1_per_μm_eV": 2.92, "onset_above_band_gap_eV": 0.38, "onset_of_direct_absorption_at_10_per_μm_eV": 2.94, "direct_absorption_at_589_nm_per_μm": 0, "efficiency_of_an_ideal_solar_cell_0.5_μm_thick_by_direct_absorption_percent": 4.7}, "structure": {"cell": {"a": 8.724, "b": 5.764, "c": 7.901, "beta": 93.76}, "sites": [["Ba", "2a", 0, 0, 0], ["V", "4i", 0.3766, 0, 0.7177], ["Te", "2c", 0, 0, 0.5], ["O", "4i", 0.2395, 0, 0.553], ["O", "4i", 0.3037, 0, 0.9058], ["O", "8j", 0.0133, 0.2479, 0.2973]], "relaxed_in": "r²SCAN", "starting_structure": "a calculated one from the Alexandria database"}, "ground_state": {"method": "r²SCAN", "program": "dft", "energy_above_hull_meV_per_atom": 63, "magnetic_order": "none"}, "notes_on_the_results": {"notes": ["Every transition is moved up by 0.78 eV, which makes the least direct gap 2.92 eV, as in HSE06. The band gap in HSE06 is 2.54 eV, and without phonons nothing is absorbed between the two.", "The transition across r²SCAN's least direct gap, at a point near k = (0.92, 0, −0.33), is allowed: its Kane energy 2|p|²/m is 1.18 eV, as a mean over polarisations.", "Some polarisation reaches 1 per μm at 2.92 eV, and at 3.11 eV all of them do, a spread of 0.19 eV. The first polarisation lies along b and the last at 9° from c, 90° apart.", "Up to 10 eV, the mean ε₂, smoothed by 0.1 eV, has 5 peaks, of which the lowest in energy and the most prominent are 5.3 at 3.3 eV, 4.4 at 4.8 eV, 6.8 at 7.7 eV and 4.6 at 9.1 eV.", "The mean index rises by 0.1900 from 656 to 486 nm, for an Abbe number of 7.0, which doesn't count, since with phonons the crystal would absorb some of that light across its indirect gap.", "Sunlight (AM1.5G) offers 5.7 mA/cm² above the band gap of 2.54 eV, of which a film 500 nm thick on a mirror, with no reflection at its front, absorbs 2.3 by direct transitions. With only the radiative loss of a perfect absorber with that gap, a film's efficiency would be 4.7%. With so indirect a gap a real film also absorbs with a phonon's help, as silicon does, and could be far more efficient.", "The remaining notes are on the crystal's structure and ground state.", "Another structure of this formula, a measured one (COD 2014795) in space group P2_1/c, lies 60 meV per atom below the crystal."]}, "run_times": {"this_property": ["HSE06 single point with band energies (12 atoms, 48 k-points, bands at 6 k-points): 18 s on 16 vCPUs (AMD EPYC).", "r²SCAN single point with independent-particle optics (12 atoms, 96 k-points, 48-point k-mesh for the optics, 106 bands, k·p interpolation between the k-points): 61 s on 4 vCPUs (AMD EPYC).", "r²SCAN single point with independent-particle optics (12 atoms, 96 k-points, 1 k-point for the optics, 34 empty bands): 18 s on 4 vCPUs (AMD EPYC).", "Together these used 10 vCPU-minutes."]}}